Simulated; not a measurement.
{"formula": "BaTiO3", "space_group": "P2_1/m", "property": "electric field gradients and quadrupole couplings", "method": {"name": "r²SCAN", "program": "dft", "known_error": "In our tests on 74 crystals, 83 quadrupole couplings of various elements lay typically 10% from the measured ones, and within 25% four times in five, though small ones can be far off."}, "notes": ["The gradients are for atoms at rest. Vzz is the tensor's principal value of largest size. A coupling is the size of eQVzz/h, for the isotope's tabulated quadrupole moment Q (Stone, IAEA, INDC(NDS)-0833, 2021). A site's number counts its element's sites in the structure's order.", "The remaining notes are on the crystal's structure and ground state.", "The crystal lies 74 meV per atom above another structure of this formula, a measured one (COD 9016624) in space group R3m.", "In a wide-gap oxide of Ti, V, Nb, Ta, Mo or W, the gap in r²SCAN is typically 0 to 15% below the measured edge of absorption, by our tests."], "caution": "Some of these results are doubtful; see the notes after them.", "structure": {"cell": {"a": 5.666, "b": 5.338, "c": 6.727, "beta": 109.06}, "sites": [["Ba", "2e", 0.0494, 0.25, 0.252], ["Ti", "2e", 0.4199, 0.25, 0.9082], ["O", "2e", 0.183, 0.25, 0.6616], ["O", "4f", 0.3151, 0.5022, 0.0636]], "relaxed_in": "r²SCAN", "starting_structure": "a calculated one from the Alexandria database"}, "values": {"sites": {"Ba": {"Vzz_1e21_V_per_m2": -14.4, "asymmetry": 0.25, "isotope": "137Ba", "quadrupole_coupling_size_MHz": 82.4, "highest_NQR_line_MHz": 41.6}, "Ti": {"Vzz_1e21_V_per_m2": 3.14, "asymmetry": 0.44, "Vzz_axis": "along c", "isotope": "49Ti", "quadrupole_coupling_size_MHz": 18.8, "highest_NQR_line_MHz": 3.94}, "O1": {"Vzz_1e21_V_per_m2": -1.36, "asymmetry": 0.25, "isotope": "17O", "quadrupole_coupling_size_MHz": 0.842, "highest_NQR_line_MHz": 0.25}, "O2": {"Vzz_1e21_V_per_m2": 0.47, "asymmetry": 0.9, "isotope": "17O", "quadrupole_coupling_size_MHz": 0.29, "highest_NQR_line_MHz": 0.078}}}, "measured": ["Measured on BaTiO3 (P4mm): quadrupole coupling 2.8 MHz (for Ba, for ¹³⁷Ba, at room temperature)."], "ground_state": {"method": "r²SCAN", "program": "dft", "energy_above_hull_meV_per_atom": 74, "magnetic_order": "none"}, "notes_on_the_results": {"notes": ["Where the asymmetry is near 1, Vzz's sign and axis say little."]}, "run_times": {"this_property": ["r²SCAN single point with electric field gradients (10 atoms, 200 k-points): 14 s on 4 vCPUs (AMD EPYC)."]}}